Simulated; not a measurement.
{"formula": "LiTi4S8", "space_group": "C2/m", "property": "relaxed structure and formation energy", "method": {"name": "r²SCAN", "program": "dft", "known_error": "On compounds other than oxides and halides in our tests, it missed measured formation enthalpies by 0.06 eV per atom and volumes by 1.6% on average. Its competing phases and elements may have used any of our builds. Put on one zero, their energies agreed within 0.13 meV per atom in nine of ten, but about one magnetic run in fifty ended in another state."}, "notes": ["A learned potential took the relaxation's first steps, and DFT finished it. No distortion of lower symmetry was looked for, except any that an order of spins or orbitals brings, so the crystal may be unstable against one.", "The hull is built from a list of measured and predicted phases of these elements, in the same method. Most of those were relaxed by a learned potential and then loosely by DFT, which in a few left the potential's cell as it was.", "In our tests the cohesive energies of 22 transition metals missed by 0.4 eV per atom on average, and a compound carries its elements' errors in proportion.", "The states at the Fermi level are averaged over about 0.1 eV.", "A label such as Ti1 counts that element's sites, in the structure's order.", "The formation energy is relative to bcc Li, ω-Ti (lower in r²SCAN than its usual form) and orthorhombic S₈.", "Our list of phases has no other structure of this formula, so none was compared."], "structure": {"cell": {"a": 11.843, "b": 6.842, "c": 8.54, "beta": 133.57}, "sites": [["Li", "2a", 0, 0, 0], ["Ti", "4h", 0, 0.2536, 0.5], ["Ti", "4i", 0.256, 0, 0.5093], ["S", "4i", 0.028, 0, 0.7252], ["S", "4i", 0.4673, 0, 0.2681], ["S", "8j", 0.2186, 0.2481, 0.2691]], "relaxed_in": "r²SCAN", "before_relaxation": {"source": "a calculated one from the Alexandria database", "space_group": "C2/m", "cell": {"a": 11.806, "b": 6.821, "c": 8.621, "beta": 132.77}, "sites": [["Li", "2a", 0, 0, 0], ["Ti", "4h", 0, 0.2537, 0.5], ["Ti", "4i", 0.2549, 0, 0.5072], ["S", "4i", 0.0272, 0, 0.7236], ["S", "4i", 0.4693, 0, 0.2713], ["S", "8j", 0.2199, 0.2486, 0.2713]]}}, "values": {"formation_energy_eV_per_atom": -1.563, "energy_above_hull_meV_per_atom": 0, "cohesive_energy_eV_per_atom": 4.94, "band_gap_eV": 0.0, "states_at_fermi_level_per_eV_per_atom": 0.41, "unenhanced_sommerfeld_coefficient_mJ_per_K2_per_mol_of_atoms": 0.98, "density_g_per_cm3": 3.01, "volume_Å3_per_atom": 19.28, "magnetic_order": "none", "dimensions_of_bonding": 3, "is_polar": false, "nearest_neighbours_Å": {"Ti–S": 2.4, "Li–S": 2.58}, "neighbours": {"Li": "6 S (4 at 2.58 and 2 at 2.59 Å) [LiS₆ octahedron, angles 82 to 98°]", "Ti1": "6 S (2 at 2.42 and 4 at 2.44 Å) [TiS₆ octahedron]", "Ti2": "6 S (1 at 2.40, 2 at 2.42 and 3 at 2.46 Å) [TiS₆ octahedron]", "S1": "3 Ti (2 at 2.44 and 1 at 2.46 Å) and 1 Li at 2.59 Å", "S2": "3 Ti (1 at 2.40 and 2 at 2.42 Å)", "S3": "3 Ti (1 at 2.42, 1 at 2.44 and 1 at 2.46 Å) and 1 Li at 2.58 Å"}, "shortest_distances_of_other_pairs_Å": {"Li–Ti": 3.15, "Ti–Ti": 3.37}, "lowest_mixture_of_other_formulas": [{"formula": "LiTi5S10", "space_group": "P-1", "share_of_atoms": 0.615, "formation_energy_eV_per_atom": -1.551, "structure_is_by_analogy": true}, {"formula": "LiTi3S6", "space_group": "R-3", "share_of_atoms": 0.385, "formation_energy_eV_per_atom": -1.58, "structure_is_by_analogy": true}], "energy_above_that_mixture_meV_per_atom": -1}, "notes_on_the_results": {"notes": ["Through its 6 S, Li shares faces with 2 Ti, and corners with 12 Ti. Through its 6 S, Ti1 shares edges with 6 Ti, and corners with 4 Li. Through its 6 S, Ti2 shares a face with 1 Li, edges with 6 Ti, and corners with 2 Li.", "The relaxed crystal is itself among the listed phases, one from Alexandria.", "No lower state came from starting with parallel spins."]}, "run_times": {"relaxation_and_ground_state": ["The learned potential PET-MAD, first guess at the structure, which DFT may not use (13 atoms): 11 s on 4 vCPUs (Intel Xeon).", "r²SCAN single point (13 atoms, 45 k-points, spin-polarised): 21 s on 4 vCPUs (Intel Xeon).", "r²SCAN single point, 4 runs (13 atoms): from 7 s (192 k-points, spin-polarised, light settings) to 12 s (360 k-points) on 16 vCPUs, summing to 39 s.", "r²SCAN relaxation (13 atoms, 180 k-points, 5 steps): 14 s on 16 vCPUs (Intel Xeon).", "r²SCAN single point with band energies (13 atoms, 192 k-points, bands at 242 k-points): 30 s on 16 vCPUs (Intel Xeon).", "Together these used 24 vCPU-minutes."]}}